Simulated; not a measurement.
{"material": "amorphous SiO₂/largely crystalline HfO₂ with an oxide layer of 50% Li and 50% Ta", "family": "dipole layers between amorphous silica and largely crystalline hafnia", "design": {"dopant": "Li", "codopant": "Ta", "share": 50}, "added_cations_1e14_per_cm2": {"Li": 3.63, "Ta": 3.63}, "method": "Learned potentials made this structure. NEP89 quenched the two films, and PET-MAD relaxed them, and then, with every mass set to 25 u, melted the middle of the stack at 5000 K, held it at 3200 K for 4.5 ps, cooled it to 1400 K in 9 ps and then to 100 K, and relaxed it. r²SCAN at 500 eV (PAW, Γ point, dipole correction) then relaxed it for up to 12 steps, towards 0.12 eV/Å. Atoms tagged 0 stayed where the potentials put them, and those tagged 2 moved as one body. The undoped stacks' and crystalline oxides' values were calculated beforehand in the DFT code, with the same PAW files. A threshold shift is the vacuum step of a blank, which is the same stack with a layer of HfO₂, less this stack's.", "check_against_measurements": "This method missed its check: for six elements, differences between mean shifts were 0.32 V off, where 0.25 was allowed and predicting no change gives 0.44. That supports a large change's direction, and not its size. The other quantities are unchecked. No measured shift was compared for Li.", "limits": "There is no silicon channel, gate metal or fixed charge, and the layer was put at the interface by hand. The potentials have no explicit long-range electrostatics. PET-MAD's energies favour large dipoles more than r²SCAN's do, so it probably exaggerates differences between layers. The slab's free faces can set its gap. The melt's height is fixed by an assumed volume for each oxide, which the added thickness mostly repeats.", "note": "This is one small glass. Its step scatters from glass to glass by 0.6 to 1.2 V, depending on the layer, so only the mean of many is a prediction. A state's shares are as the DFT code divides it among the atoms, and another division would give other shares.", "zero_of_the_shifts": "The blank only adds HfO₂ to HfO₂, which should shift nothing, yet its vacuum step lies 0.26 ± 0.05 V from that of the stack with no layer, for an unknown cause. So the zero of these shifts is unsure by about that much, and those from the blank were mostly more negative than the measured ones.", "threshold_shift_of_all_cells_V": {"mean": -0.584, "standard_error": 0.069, "cells": 128, "mean_from_the_stack_with_no_layer": -0.319}, "r2SCAN": {"vacuum_step_hafnia_less_silica_eV": -0.948, "slab_gap_eV": 4.365, "highest_filled_state_shares": {"O": 0.96, "Si": 0.0, "Hf": 0.04, "Li": 0.0, "Ta": 0.0}, "lowest_empty_state_shares": {"O": 0.38, "Si": 0.01, "Hf": 0.29, "Li": 0.0, "Ta": 0.32}, "threshold_shift_V": -0.513, "largest_force_left_eV_per_angstrom": 0.115, "dopants": {"Li": {"effective_coordination_number": 3.49, "oxygen_bond_angstrom": 2.009, "share_of_its_oxygens_on_Si": 0.44, "share_of_its_oxygens_on_Hf": 0.62}, "Ta": {"effective_coordination_number": 4.9, "oxygen_bond_angstrom": 1.922, "share_of_its_oxygens_on_Si": 0.14, "share_of_its_oxygens_on_Hf": 0.86}}, "Si_O_Si_bridges": 44, "oxygens_on_one_Si": 8, "O_O_bonds": 0}, "structure_from_the_learned_potentials": {"cell_angstrom": [10.5, 10.5, 29.0], "elements": "O Si O O O O O O O O O O O Si Si Si O O Si Si O O O O Si Si O Si Si O Si O Si O O O O Si O Si Si O O O Si O O O O O Si O O O O O O O Si O Si O Si O O Si Si Si Si O O O Hf O O Hf Hf O O O O O O O O O O O O Hf O O O Hf O Hf O O O O O O Hf O Hf O O Hf Hf Hf O O Hf O O O Hf Hf O O O O Hf O Hf Hf O Hf O Hf O Hf O O Hf Hf O O O Hf O O O Hf O O Li O Li O O O O O O O Ta Li Li Ta Ta Ta O O", "tags": "01100111000100001100110111110001100100111000001010010110000111100011001111121122222111212221111211212221112211212222112211212122112221122211121211111111111111111111", "positions_angstrom": [[9.02, 7.674, 6.276], [7.906, 8.109, 12.472], [3.333, 5.579, 10.568], [6.569, 7.898, 8.886], [5.704, 0.952, 7.928], [3.485, 7.966, 11.47], [7.287, 6.659, 12.862], [2.821, 1.422, 10.219], [7.184, 9.766, 6.338], [5.627, 4.313, 5.71], [6.888, 3.154, 7.595], [0.371, 2.322, 11.378], [9.786, 10.264, 6.236], [10.114, 6.482, 6.614], [3.222, 9.884, 6.556], [6.782, 3.162, 5.966], [9.282, 4.013, 17.668], [4.263, 7.495, 16.072], [4.653, 4.762, 6.976], [9.652, 3.538, 6.25], [5.683, 6.407, 10.603], [1.125, 7.054, 10.786], [3.261, 10.345, 8.108], [5.877, 2.77, 9.956], [6.247, 5.423, 13.156], [1.952, 5.987, 9.836], [1.764, 9.617, 10.135], [0.258, 4.836, 14.092], [9.175, 4.836, 8.872], [6.327, 1.685, 5.476], [5.993, 0.391, 6.404], [6.912, 10.133, 10.216], [1.928, 8.441, 11.221], [0.166, 2.249, 6.109], [3.303, 5.57, 6.551], [0.227, 1.6, 16.424], [5.41, 5.811, 7.942], [2.508, 6.942, 6.968], [4.613, 0.092, 11.634], [5.898, 2.808, 11.58], [7.681, 8.862, 9.567], [2.224, 7.022, 8.561], [3.272, 8.268, 6.476], [9.987, 6.098, 8.206], [8.67, 9.215, 6.766], [1.891, 0.118, 5.935], [8.382, 8.079, 10.869], [4.352, 3.371, 7.812], [6.729, 1.49, 12.079], [10.084, 5.055, 5.804], [0.534, 0.724, 6.638], [9.404, 4.438, 10.413], [1.067, 7.062, 6.257], [1.13, 8.964, 12.494], [6.53, 4.164, 12.16], [8.748, 9.251, 8.388], [8.274, 3.358, 5.395], [9.363, 3.619, 7.834], [5.638, 2.512, 8.401], [4.343, 2.664, 12.037], [6.239, 10.49, 11.664], [4.738, 6.036, 12.889], [0.28, 3.836, 11.088], [4.597, 10.316, 5.836], [0.81, 0.624, 8.268], [6.348, 6.304, 9.141], [3.486, 1.306, 11.741], [4.294, 6.546, 11.416], [2.168, 0.381, 9.158], [7.698, 5.417, 9.136], [9.604, 6.714, 18.542], [1.242, 4.539, 9.871], [0.568, 8.014, 18.005], [8.813, 1.373, 17.921], [7.268, 9.01, 19.784], [2.081, 0.819, 23.173], [2.094, 10.274, 19.558], [1.826, 2.885, 17.961], [3.83, 7.218, 23.604], [3.83, 10.025, 23.545], [7.329, 10.027, 23.553], [7.332, 1.968, 23.603], [3.83, 4.776, 23.55], [6.908, 1.012, 19.602], [7.436, 3.692, 19.984], [4.548, 6.341, 18.694], [9.07, 4.822, 21.597], [2.237, 8.807, 14.876], [9.079, 7.544, 21.789], [9.079, 0.822, 23.175], [5.579, 10.07, 21.592], [7.864, 0.984, 15.31], [4.287, 3.527, 19.491], [5.331, 10.266, 19.464], [0.713, 8.714, 19.898], [2.08, 6.07, 23.177], [9.318, 4.74, 14.815], [7.503, 9.327, 16.623], [9.069, 10.071, 21.591], [5.093, 10.119, 14.94], [7.328, 4.778, 23.558], [5.579, 4.822, 21.596], [5.581, 0.82, 23.177], [5.598, 1.751, 17.082], [5.785, 4.874, 19.394], [3.774, 9.047, 20.013], [3.83, 1.966, 23.603], [0.331, 3.406, 22.077], [1.509, 1.593, 14.762], [3.81, 2.623, 17.754], [2.078, 4.818, 21.595], [0.253, 4.83, 12.426], [3.832, 8.656, 22.074], [2.081, 2.291, 21.785], [5.58, 7.543, 21.792], [2.078, 10.066, 21.59], [3.512, 9.547, 16.166], [8.978, 4.958, 19.495], [0.328, 10.026, 23.543], [0.331, 7.218, 23.603], [1.803, 6.508, 17.532], [0.322, 0.957, 19.434], [0.331, 8.655, 22.073], [10.286, 8.532, 16.089], [7.33, 3.411, 22.08], [8.699, 0.18, 19.589], [7.332, 7.22, 23.605], [3.831, 3.407, 22.077], [10.49, 3.6, 19.89], [7.763, 4.811, 16.131], [0.332, 1.967, 23.602], [9.079, 6.072, 23.18], [5.583, 2.294, 21.791], [7.318, 6.29, 19.46], [7.894, 7.804, 18.192], [5.581, 6.071, 23.181], [9.08, 2.295, 21.789], [0.329, 4.776, 23.548], [5.164, 9.665, 17.542], [9.387, 0.037, 16.219], [3.694, 0.971, 19.09], [2.08, 7.54, 21.787], [2.09, 9.406, 17.701], [7.33, 8.66, 22.077], [0.762, 6.433, 14.31], [0.128, 0.034, 14.491], [6.146, 7.598, 15.597], [9.368, 9.354, 18.197], [0.691, 0.62, 11.988], [1.184, 3.564, 14.534], [7.491, 6.68, 16.575], [2.409, 1.096, 12.924], [9.212, 8.255, 13.382], [6.512, 4.246, 17.62], [6.808, 9.306, 12.648], [6.398, 4.963, 14.678], [0.521, 8.347, 14.276], [7.13, 2.466, 18.357], [9.891, 6.388, 11.471], [3.578, 6.136, 17.152], [0.036, 2.527, 18.21], [6.314, 0.282, 16.136], [2.97, 1.092, 16.028], [3.787, 4.365, 16.657]]}, "structure_after_r2SCAN": {"cell_angstrom": [10.5, 10.5, 29.0], "elements": "O Si O O O O O O O O O O O Si Si Si O O Si Si O O O O Si Si O Si Si O Si O Si O O O O Si O Si Si O O O Si O O O O O Si O O O O O O O Si O Si O Si O O Si Si Si Si O O O Hf O O Hf Hf O O O O O O O O O O O O Hf O O O Hf O Hf O O O O O O Hf O Hf O O Hf Hf Hf O O Hf O O O Hf Hf O O O O Hf O Hf Hf O Hf O Hf O Hf O O Hf Hf O O O Hf O O O Hf O O Li O Li O O O O O O O Ta Li Li Ta Ta Ta O O", "tags": "01100111000100001100110111110001100100111000001010010110000111100011001111121122222111212221111211212221112211212222112211212122112221122211121211111111111111111111", "positions_angstrom": [[9.02, 7.674, 6.276], [7.961, 8.183, 12.455], [3.311, 5.605, 10.64], [6.569, 7.898, 8.886], [5.704, 0.952, 7.928], [3.495, 7.994, 11.511], [7.37, 6.711, 12.8], [2.821, 1.463, 10.174], [7.184, 9.766, 6.338], [5.627, 4.313, 5.71], [6.888, 3.154, 7.595], [0.424, 2.443, 11.568], [9.786, 10.264, 6.236], [10.114, 6.482, 6.614], [3.222, 9.884, 6.556], [6.782, 3.162, 5.966], [9.478, 4.457, 17.53], [4.514, 7.927, 15.861], [4.653, 4.762, 6.976], [9.652, 3.538, 6.25], [5.666, 6.406, 10.59], [1.134, 7.116, 10.779], [3.261, 10.345, 8.108], [5.912, 2.794, 9.942], [6.325, 5.486, 13.126], [1.961, 6.024, 9.861], [1.82, 9.589, 10.064], [0.396, 5.111, 14.004], [9.175, 4.836, 8.872], [6.327, 1.685, 5.476], [5.993, 0.391, 6.404], [6.933, 10.162, 10.191], [1.956, 8.488, 11.205], [0.166, 2.249, 6.109], [3.303, 5.57, 6.551], [0.411, 1.947, 16.281], [5.41, 5.811, 7.942], [2.508, 6.942, 6.968], [4.638, 0.14, 11.559], [5.94, 2.851, 11.564], [7.68, 8.875, 9.557], [2.224, 7.022, 8.561], [3.272, 8.268, 6.476], [9.987, 6.098, 8.206], [8.67, 9.215, 6.766], [1.891, 0.118, 5.935], [8.421, 8.121, 10.848], [4.352, 3.371, 7.812], [6.762, 1.526, 12.059], [10.084, 5.055, 5.804], [0.534, 0.724, 6.638], [9.401, 4.409, 10.404], [1.067, 7.062, 6.257], [1.15, 9.125, 12.419], [6.569, 4.21, 12.138], [8.748, 9.251, 8.388], [8.274, 3.358, 5.395], [9.363, 3.619, 7.834], [5.638, 2.512, 8.401], [4.379, 2.712, 11.992], [6.259, 10.534, 11.633], [4.803, 6.084, 12.908], [0.298, 3.922, 11.124], [4.597, 10.316, 5.836], [0.81, 0.624, 8.268], [6.348, 6.304, 9.141], [3.52, 1.36, 11.678], [4.306, 6.574, 11.448], [2.168, 0.381, 9.158], [7.698, 5.417, 9.136], [9.858, 7.17, 18.4], [1.235, 4.585, 9.867], [0.819, 8.479, 17.879], [9.011, 1.851, 17.788], [7.496, 9.463, 19.592], [2.323, 1.303, 23.01], [2.341, 10.774, 19.396], [2.055, 3.234, 17.777], [4.072, 7.702, 23.442], [4.072, 10.509, 23.382], [7.571, 10.511, 23.39], [7.574, 2.452, 23.441], [4.072, 5.259, 23.388], [7.124, 1.469, 19.459], [7.676, 4.177, 19.834], [4.819, 6.83, 18.504], [9.312, 5.306, 21.434], [2.32, 9.079, 14.805], [9.321, 8.027, 21.626], [9.321, 1.305, 23.012], [5.821, 10.554, 21.429], [8.031, 1.408, 15.171], [4.48, 4.042, 19.39], [5.57, 10.701, 19.293], [0.948, 9.202, 19.748], [2.322, 6.554, 23.015], [9.475, 5.009, 14.741], [7.662, 9.77, 16.497], [9.311, 10.554, 21.428], [5.283, 10.545, 14.75], [7.57, 5.262, 23.396], [5.821, 5.306, 21.433], [5.823, 1.304, 23.014], [5.771, 2.204, 16.925], [6.016, 5.371, 19.271], [3.996, 9.525, 19.851], [4.072, 2.45, 23.44], [0.573, 3.89, 21.914], [1.642, 1.926, 14.61], [4.057, 3.132, 17.672], [2.32, 5.301, 21.432], [0.272, 5.042, 12.357], [4.074, 9.139, 21.911], [2.323, 2.775, 21.623], [5.822, 8.027, 21.629], [2.32, 10.55, 21.427], [3.675, 9.95, 15.953], [9.228, 5.422, 19.345], [0.57, 10.509, 23.38], [0.573, 7.702, 23.44], [2.073, 6.992, 17.411], [0.527, 1.426, 19.298], [0.573, 9.139, 21.91], [10.386, 8.867, 16.004], [7.572, 3.895, 21.917], [8.921, 0.635, 19.432], [7.574, 7.703, 23.443], [4.073, 3.89, 21.914], [10.744, 4.068, 19.712], [7.931, 5.187, 16.045], [0.574, 2.45, 23.439], [9.321, 6.556, 23.018], [5.825, 2.777, 21.628], [7.562, 6.756, 19.283], [8.147, 8.238, 18.006], [5.823, 6.555, 23.018], [9.322, 2.778, 21.626], [0.571, 5.26, 23.385], [5.302, 10.141, 17.355], [9.538, 0.436, 16.064], [3.952, 1.456, 18.978], [2.322, 8.024, 21.625], [2.303, 9.898, 17.543], [7.572, 9.144, 21.914], [0.905, 6.695, 14.215], [0.211, 0.342, 14.329], [6.396, 8.145, 15.45], [9.6, 9.825, 18.045], [0.582, 0.697, 12.248], [1.398, 3.904, 14.418], [7.68, 7.086, 16.408], [2.471, 1.159, 12.867], [9.244, 8.419, 13.377], [6.666, 4.646, 17.52], [6.814, 9.338, 12.615], [6.541, 5.046, 14.64], [0.611, 8.587, 14.222], [7.352, 2.92, 18.251], [9.855, 6.484, 11.352], [3.83, 6.599, 16.979], [0.247, 2.953, 18.058], [6.46, 0.729, 15.979], [3.139, 1.438, 15.779], [3.97, 4.82, 16.51]]}, "run_times": ["melt and quench of 2 cells with the learned potential PET-MAD, 64 runs (164 atoms): 1,994 to 6,087 s each on 4 vCPUs (AMD EPYC, Intel Xeon).", "r²SCAN relaxation, 128 runs (164 atoms): 133 to 857 s each on 16 vCPUs (AMD EPYC, Intel Xeon).", "HSE06 single point, 4 runs (164 atoms): 592 to 781 s each on 16 vCPUs (AMD EPYC, Intel Xeon)."]}